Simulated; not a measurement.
{"material": "TiAl(101) on TiAl-ended Ti₃AlC(001) (antiperovskite structure)", "family": "metal films on conducting carbides and nitrides", "design": {"metal": "TiAl(101)", "substrate": "Ti3AlC(001):TiAl"}, "interface": "TiAl(101) on TiAl-ended Ti₃AlC(001) (antiperovskite structure)", "metal_structure": "L1₀", "model": "A clean film on a clean face, at 0 K. It is strained to a common cell with at least six of its atoms to a layer, and never to a smaller one or a multiple of that, even where the two lattices match, so it usually meets the face at many different sites. The work of adhesion is the work to part them, or twice the metal's surface energy if that is less. The contact angle follows from it by the Young–Dupré equation.", "method": "r²SCAN+rVV10 with PAW at 450 eV, in the DFT code. The learned potential PET-MAD searched for the face's reconstruction and the film's placing, and DFT relaxed the lowest that it found, with the ceramic's lower half held and the film's outer layers rigid. There is no dipole correction. Each material's crystal and surface energy, and an insulator's band edges, were calculated once beforehand, and aren't among this design's timed runs.", "check_against_measurements": {"summary": "The work of adhesion was compared with published wetting, mostly read at second hand (Samsonov 1980, Xiao 1996, Nicholas 1998, Frage 2002, and others). Nearly all is of liquid drops, whose works were divided by 0.78, the median ratio of the liquids' measured tensions to the calculated surface energies. Only six pairs on these crystals were scored, too few for a verdict. Changes between Ag, Cu, Co and Ni on TiN were 0.89 J/m² off, against 1.68 for predicting none. The one change of substrate was 2.7 J/m² off, against a single doubtful angle for Co on ZrN, so the least change is supported only for a change of metal. On TiN and TiC, Ag, Cu, Co and Sn came out 0.5 to 1.2 J/m² too high. Pairs that reacted in the laboratory or were disputed were left out, though some are allowed here, such as Co on TiC. The angle was not scored, and the height is unchecked. Those six are all on the rock salt structure. Two that were found later, Cu on Mo₂C and Ag on Ti₂SnC, were missed by 0.1 and 0.2 J/m². The second was calculated to wet fully, so its value is just twice silver's surface energy. The other structures are unchecked, as are films of Sb, Bi and compounds.", "properties": {"work of adhesion": {"bar": "missed, with an error in a change of 1.30 J/m² where at most 0.45 was allowed, on 4 independent changes where 8 were needed", "least_change_taken_as_resolved": "1.5 J/m²"}}}, "warnings": ["This face's ending names its highest atoms, or an ionic crystal's highest cation, which needn't make up its whole outer plane.", "The film is perfectly ordered, and none of its elements is let gather at a face. Its contact angle is only formal."], "work_of_adhesion_J_per_m2": 2.97, "work_to_part_J_per_m2": 2.97, "work_to_part_before_sides_relax_J_per_m2": 3.23, "work_to_part_by_PET_MAD_J_per_m2": 2.74, "given_back_as_sides_relax_J_per_m2": {"film": 0.15, "ceramic": 0.11}, "contact_angle_degrees": 63, "metal_surface_energy_J_per_m2": 2.05, "ceramic_surface_energy_mean_of_both_faces_J_per_m2": 2.25, "first_layer_above_highest_ceramic_atom_angstrom": 2.3, "first_layer_to_nearest_ceramic_atom": {"Al–Ti": {"least_angstrom": 2.66, "mean_angstrom": 2.85, "film_atoms": 6, "film_atoms_near_the_least": 4, "near_means_within_angstrom": 0.35}, "Al–Al": {"least_angstrom": 2.69, "mean_angstrom": 2.94, "film_atoms": 6, "film_atoms_near_the_least": 4, "near_means_within_angstrom": 0.35}, "Al–C": {"least_angstrom": 4.64, "mean_angstrom": 4.76, "film_atoms": 6, "film_atoms_near_the_least": 6, "near_means_within_angstrom": 0.35}, "Ti–Ti": {"least_angstrom": 2.69, "mean_angstrom": 2.86, "film_atoms": 6, "film_atoms_near_the_least": 4, "near_means_within_angstrom": 0.35}, "Ti–Al": {"least_angstrom": 2.72, "mean_angstrom": 2.92, "film_atoms": 6, "film_atoms_near_the_least": 4, "near_means_within_angstrom": 0.35}, "Ti–C": {"least_angstrom": 4.54, "mean_angstrom": 4.72, "film_atoms": 6, "film_atoms_near_the_least": 4, "near_means_within_angstrom": 0.35}}, "in_the_top_angstrom_of_a_cell_of_the_bare_face": "1 Ti and 1 Al", "area_angstrom2": 86.5, "film_principal_strains": [0.0381, 0.0038], "angle_as_laid_between_film_shortest_in_plane_bond_and_face_shortest_repeat_degrees": 14.0, "k_mesh": [5, 2, 1], "crystals": ["Ti₃AlC is indexed in Pm-3m, with a = 4.160 Å, as DFT relaxed it. It started from the Materials Project's entry mp-3271, which PET-MAD relaxed first.", "TiAl is indexed in P4/mmm, with a = 2.806 Å, c = 4.057 Å, as DFT relaxed it. It started from the Materials Project's entry mp-1953, which PET-MAD relaxed first."], "structure_relaxed_by_PET_MAD": {"cell_angstrom": [[4.16, 4.16, 0.0], [-8.321, 12.481, 0.0], [0.0, 0.0, 26.686]], "elements": ["Ti", "Ti", "Ti", "Ti", "Ti", "Al", "Al", "Al", "Al", "Al", "Ti", "Ti", "Ti", "Ti", "Ti", "Ti", "Ti", "Ti", "Ti", "Ti", "C", "C", "C", "C", "C", "Ti", "Ti", "Ti", "Ti", "Ti", "Al", "Al", "Al", "Al", "Al", "Ti", "Ti", "Ti", "Ti", "Ti", "Ti", "Ti", "Ti", "Ti", "Ti", "C", "C", "C", "C", "C", "Ti", "Ti", "Ti", "Ti", "Ti", "Ti", "Al", "Al", "Al", "Al", "Al", "Al", "Ti", "Ti", "Ti", "Ti", "Ti", "Ti", "Al", "Al", "Al", "Al", "Al", "Al", "Ti", "Ti", "Ti", "Ti", "Ti", "Ti", "Al", "Al", "Al", "Al", "Al", "Al", "Ti", "Ti", "Ti", "Ti", "Ti", "Ti", "Al", "Al", "Al", "Al", "Al", "Al"], "positions_angstrom": [[-2.105, 6.199, 11.894], [-2.24, 10.239, 11.921], [-6.054, 10.522, 11.945], [1.909, 1.985, 11.935], [2.247, 6.412, 11.897], [-4.299, 8.16, 11.879], [-4.007, 12.575, 11.857], [4.014, 4.087, 11.856], [0.149, 4.337, 11.893], [-0.023, 8.296, 11.89], [-2.129, 8.305, 9.805], [-2.083, 12.473, 9.81], [-6.229, 12.485, 9.824], [2.084, 4.17, 9.806], [-2.034, 4.168, 9.8], [-4.176, 6.171, 9.822], [-4.169, 10.386, 9.793], [-4.16, 14.571, 9.831], [0.006, 2.085, 9.784], [0.002, 6.294, 9.814], [-2.087, 6.237, 9.816], [-2.096, 10.384, 9.833], [-6.236, 10.409, 9.847], [2.075, 2.077, 9.842], [2.089, 6.256, 9.827], [-2.08, 6.241, 7.746], [-2.08, 10.401, 7.746], [-6.241, 10.401, 7.746], [2.08, 2.08, 7.746], [2.08, 6.241, 7.746], [-4.16, 8.321, 7.746], [-4.16, 12.481, 7.746], [0.0, 0.0, 7.746], [-0.0, 4.16, 7.746], [-0.0, 8.321, 7.746], [-2.08, 8.321, 5.813], [-2.08, 12.481, 5.813], [-6.241, 12.481, 5.813], [2.08, 4.16, 5.813], [-2.08, 4.16, 5.813], [-4.16, 6.241, 5.815], [-4.16, 10.401, 5.815], [-4.16, 14.561, 5.815], [-0.0, 2.08, 5.815], [-0.0, 6.241, 5.815], [-2.08, 6.241, 5.5], [-2.08, 10.401, 5.5], [-6.24, 10.401, 5.5], [2.08, 2.08, 5.5], [2.08, 6.241, 5.5], [-6.228, 17.522, 14.259], [-3.456, 16.997, 14.384], [-8.874, 18.438, 14.174], [-10.449, 24.12, 14.259], [-7.77, 23.23, 14.196], [-13.268, 24.653, 14.374], [-5.502, 14.868, 14.441], [-11.163, 26.763, 14.433], [-4.159, 19.666, 14.213], [-9.836, 21.118, 14.195], [-6.843, 20.52, 14.172], [-8.328, 26.122, 14.222], [-3.021, 18.538, 16.629], [-12.688, 26.164, 16.635], [-5.788, 19.218, 16.544], [-7.18, 24.758, 16.546], [-8.543, 19.947, 16.513], [-9.908, 25.471, 16.592], [-5.087, 16.458, 16.601], [-10.618, 28.262, 16.639], [-7.869, 17.148, 16.533], [-9.262, 22.694, 16.535], [-6.451, 22.014, 16.509], [-11.999, 23.398, 16.57], [-6.678, 15.936, 18.878], [-12.225, 27.724, 18.878], [-5.291, 20.79, 18.878], [-10.838, 22.177, 18.878], [-8.065, 21.484, 18.878], [-9.452, 27.031, 18.878], [-4.598, 18.016, 18.878], [-10.145, 29.804, 18.878], [-7.371, 18.71, 18.878], [-8.758, 24.257, 18.878], [-5.984, 23.564, 18.878], [-11.532, 24.95, 18.878], [-6.229, 17.507, 21.186], [-3.456, 16.814, 21.186], [-9.003, 18.2, 21.186], [-10.39, 23.748, 21.186], [-7.616, 23.054, 21.186], [-13.163, 24.441, 21.186], [-5.536, 14.734, 21.186], [-11.083, 26.521, 21.186], [-4.149, 19.587, 21.186], [-9.696, 20.974, 21.186], [-6.922, 20.281, 21.186], [-8.309, 25.828, 21.186]]}, "structure_relaxed_by_DFT": {"cell_angstrom": [[4.16, 4.16, 0.0], [-8.321, 12.481, 0.0], [0.0, 0.0, 26.686]], "elements": ["Ti", "Ti", "Ti", "Ti", "Ti", "Al", "Al", "Al", "Al", "Al", "Ti", "Ti", "Ti", "Ti", "Ti", "Ti", "Ti", "Ti", "Ti", "Ti", "C", "C", "C", "C", "C", "Ti", "Ti", "Ti", "Ti", "Ti", "Al", "Al", "Al", "Al", "Al", "Ti", "Ti", "Ti", "Ti", "Ti", "Ti", "Ti", "Ti", "Ti", "Ti", "C", "C", "C", "C", "C", "Ti", "Ti", "Ti", "Ti", "Ti", "Ti", "Al", "Al", "Al", "Al", "Al", "Al", "Ti", "Ti", "Ti", "Ti", "Ti", "Ti", "Al", "Al", "Al", "Al", "Al", "Al", "Ti", "Ti", "Ti", "Ti", "Ti", "Ti", "Al", "Al", "Al", "Al", "Al", "Al", "Ti", "Ti", "Ti", "Ti", "Ti", "Ti", "Al", "Al", "Al", "Al", "Al", "Al"], "positions_angstrom": [[-2.102, 6.186, 11.916], [-2.244, 10.218, 11.944], [-6.072, 10.499, 11.952], [1.949, 2.033, 11.94], [2.267, 6.457, 11.929], [-4.299, 8.174, 11.828], [-4.013, 12.556, 11.824], [4.043, 4.119, 11.812], [0.153, 4.335, 11.845], [-0.022, 8.3, 11.859], [-2.104, 8.312, 9.8], [-2.091, 12.471, 9.804], [-6.232, 12.488, 9.824], [2.099, 4.182, 9.801], [-2.061, 4.172, 9.797], [-4.167, 6.201, 9.811], [-4.165, 10.374, 9.802], [-4.155, 14.575, 9.837], [0.012, 2.118, 9.8], [0.002, 6.272, 9.801], [-2.083, 6.245, 9.824], [-2.082, 10.391, 9.848], [-6.242, 10.405, 9.849], [2.09, 2.089, 9.844], [2.081, 6.258, 9.844], [-2.08, 6.241, 7.746], [-2.08, 10.401, 7.746], [-6.241, 10.401, 7.746], [2.08, 2.08, 7.746], [2.08, 6.241, 7.746], [-4.16, 8.321, 7.746], [-4.16, 12.481, 7.746], [0.0, 0.0, 7.746], [0.0, 4.16, 7.746], [0.0, 8.321, 7.746], [-2.08, 8.321, 5.813], [-2.08, 12.481, 5.813], [-6.241, 12.481, 5.813], [2.08, 4.16, 5.813], [-2.08, 4.16, 5.813], [-4.16, 6.241, 5.815], [-4.16, 10.401, 5.815], [-4.16, 14.561, 5.815], [-0.0, 2.08, 5.815], [-0.0, 6.241, 5.815], [-2.08, 6.241, 5.5], [-2.08, 10.401, 5.5], [-6.24, 10.401, 5.5], [2.08, 2.08, 5.5], [2.08, 6.241, 5.5], [-6.215, 17.502, 14.209], [-3.446, 16.992, 14.37], [-8.856, 18.461, 14.122], [-10.45, 24.171, 14.196], [-7.772, 23.248, 14.152], [-13.283, 24.668, 14.35], [-5.506, 14.868, 14.429], [-11.167, 26.765, 14.42], [-4.145, 19.674, 14.189], [-9.822, 21.135, 14.192], [-6.852, 20.531, 14.165], [-8.32, 26.126, 14.188], [-3.021, 18.541, 16.603], [-12.695, 26.168, 16.598], [-5.79, 19.222, 16.512], [-7.193, 24.745, 16.526], [-8.553, 19.945, 16.468], [-9.909, 25.481, 16.561], [-5.092, 16.462, 16.562], [-10.622, 28.258, 16.602], [-7.876, 17.144, 16.478], [-9.27, 22.691, 16.483], [-6.457, 22.007, 16.468], [-11.994, 23.397, 16.519], [-6.684, 15.918, 18.82], [-12.232, 27.706, 18.82], [-5.298, 20.772, 18.82], [-10.845, 22.158, 18.82], [-8.071, 21.465, 18.82], [-9.458, 27.012, 18.82], [-4.604, 17.998, 18.82], [-10.151, 29.786, 18.82], [-7.378, 18.691, 18.82], [-8.764, 24.238, 18.82], [-5.991, 23.545, 18.82], [-11.538, 24.932, 18.82], [-6.236, 17.488, 21.128], [-3.462, 16.795, 21.128], [-9.009, 18.182, 21.128], [-10.396, 23.729, 21.128], [-7.622, 23.036, 21.128], [-13.17, 24.422, 21.128], [-5.542, 14.715, 21.128], [-11.089, 26.503, 21.128], [-4.155, 19.569, 21.128], [-9.702, 20.956, 21.128], [-6.929, 20.262, 21.128], [-8.316, 25.809, 21.128]]}, "run_times": ["search of a film's placings with PET-MAD (98 atoms): 68 s on 16 vCPUs (AMD EPYC).", "r²SCAN+rVV10 relaxation of a slab, 5 runs (48 to 98 atoms): 39 to 219 s each on 16 vCPUs (AMD EPYC, Intel Xeon)."]}